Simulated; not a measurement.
{"formula": "InGeSe", "space_group": "R-3m", "property": "point defect", "of": {"defect": "interstitial H"}, "method": {"name": "r²SCAN+rVV10 supercell at one k-point, searched from several starting structures in PBEsol, corrected for its size, and set against HSE06's band edges", "program": "VASP 6.6.1, with our DFT code for the band edges and the permittivity, and pydefect 0.10.1 for the correction", "known_error": "Hydrogen's levels were 0.07 eV from measured ones on average in eight semiconductors; formation energies were 0.5 eV off for Schottky and Frenkel pairs, nearly all in halides, and a like calculation of neutral oxygen vacancies was 0.8 eV off."}, "notes": ["H₂ is taken as no richer than at 1000 K and 1 bar, and all else is at 0 K.", "Only its likeliest places were calculated, so a lower one may have been missed. Only the nearest neighbours are listed, so longer bonds may be left out."], "caution": "Some of these results are doubtful; see the notes after them.", "structure": {"cell": {"a": 4.016, "c": 35.146}, "sites": [["In", "6c", 0, 0, 0.2529], ["Ge", "6c", 0, 0, 0.1784], ["Se", "6c", 0, 0, 0.3779]], "relaxed_in": "r²SCAN+rVV10", "starting_structure": "a calculated one from the Alexandria database"}, "values": {"host_band_gap_eV": 0.75, "stable_charges": [1, -1], "transition_levels": [{"charges": "+1/-1", "above_valence_band_eV": 0.43, "below_conduction_band_eV": 0.31}], "formation_energy_with_fermi_level_at_valence_band_top_eV": {"+1": 1.35, "-1": 2.22}, "formation_energy_with_fermi_level_in_mid_gap_eV": 1.72, "growth_for_these_energies": {"favours_the_defect": "most", "chemical_potentials_from_elements_at_0_K_eV": {"H": -0.71}, "in_equilibrium_with": ["H₂ gas at 1000 K and 1 bar"]}}, "ground_state": {"method": "r²SCAN+rVV10", "program": "our DFT code", "energy_above_hull_meV_per_atom": 6, "magnetic_order": "none"}, "notes_on_the_results": {"notes": ["Charges from +1 to −1 were calculated, in a supercell of 48 atoms whose images lie 10.6 Å apart. There, at one mean-value k-point, away from Γ, VASP relaxed 13 defect structures with PBEsol, and then, with r²SCAN+rVV10, the best at each charge that the defect held. A relaxation stops, often at its first step in the second functional, once it is predicted to gain under 4 meV more in the first or 8 meV in the second, and that gain is counted. One that runs out of steps may have up to 50 meV left. The size correction (after Kumagai and Oba) uses a static permittivity of 8.6 to 12.0 by axis, from our DFT code's perturbation theory with r²SCAN. That functional gives this crystal a direct gap of only 0.43 eV, so the permittivity is a rough one, from a coarse k-mesh that avoids the points of high symmetry.", "Aligned by the mean electrostatic potential, HSE06's valence-band top lies 0.15 eV below r²SCAN+rVV10's, and its conduction-band bottom 0.19 eV above r²SCAN+rVV10's, whose gap is 0.41 eV with the supercell's settings. Unless it is said below, a deep level stays put while those edges move, so its depth changes by that edge's shift.", "The level (+1/−1) takes more than one electron at once (negative U), and there the charge 0 lies 0.30 eV higher by a hydrogen-like estimate.", "At a charge of +1, it has 1 Ge at 1.60 Å, and one In atom has moved 0.9 Å away from it. At a charge of −1, it has 3 In at 2.09 to 2.18 Å.", "The remaining notes are on the crystal's structure and ground state.", "In r²SCAN+rVV10, a gap as narrow as this crystal's is often half the real one, or less."]}, "run_times": {"this_property": ["Our DFT code, r²SCAN single point, 2 runs (6 atoms): 4 s (100 k-points) and 13 s (338 k-points) on 4 vCPUs.", "Our DFT code, r²SCAN single point with band energies, 3 runs (6 atoms): from 6 s (98 k-points, bands at 4 k-points) to 8 s (169 k-points, bands at 88 k-points) on 4 vCPUs, summing to 21 s.", "Our DFT code, HSE06 single point (6 atoms, 98 k-points): 21 s on 16 vCPUs (AMD EPYC).", "Our DFT code, r²SCAN DFPT permittivity and Born charges with their ground state (6 atoms, 64 k-points): 5.1 min on 4 vCPUs (AMD EPYC).", "Our DFT code, r²SCAN DFPT Γ-point phonons with their ground state (6 atoms, 64 k-points): 9.5 min on 4 vCPUs (AMD EPYC).", "pydefect, finite-size charge corrections, 13 runs: 2 to 3 s each on 4 vCPUs, summing to 27 s.", "Its runs, timed or not, include those on the perfect crystal, and any on an element, but not those behind its hull of competing phases."]}}